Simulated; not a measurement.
{"material": "amorphous SrO on Si", "family": "amorphous insulators on silicon, germanium and other cubic channels", "design": {"channel": "Si", "host": "Sr", "guest": null, "share": 0.1, "nitrogen": 0}, "what": "band alignment of amorphous SrO and Si(001), as the mean of 10 stacks", "method": "A stack is periodic, with two abrupt interfaces on Si(001), and has no native oxide, interlayer or hydrogen. No fixed charge is added. The insulator has just enough extra anions to take the electrons of the faces' cut bonds. The insulator was melted and quenched between the faces by the learned potential PET-MAD, with every mass set to 25 u, under restraints that keep the channel whole, its back bonds free of anions, the anions apart and the film unpolarised. Then r²SCAN relaxed it for up to about eight steps at one k-point, with the channel's inner planes held, and lined up the two sides by the potentials at their atoms. The insulator's edges are medians over 5 cells of the glass alone, which PET-MAD quenched and r²SCAN relaxed. They are from PBE0 with 1/ε∞ of exact exchange, in one snapshot of PET-MAD's zero-point and 300 K vibrations. The channel's edges are HSE06's at r²SCAN's lattice, with the valence edge raised as spin–orbit coupling raises r²SCAN's. The code is our DFT code, but for the channel's lattice and spin–orbit shift and the glass's ε∞, which are VASP's. VASP is version 6.6.1, in our patched build r9 for the channel, and our patched build r10 for the permittivity. Stacks and cells of the glass are tested by their structures, with limits of our own, and those that fail are left out of the means. A stack fails if no chain of bonds leads through its insulator, if it holds a molecule of N₂, or if it partly crystallised. A cell of the glass fails for either of the last two reasons, and also counts as partly crystallised if neighbouring cations' bond-order vectors q₆ overlap by over 0.5 on average. One with a bond between two anions is also run in r²SCAN on 2×2×2 k-points, and fails unless it has a gap of at least 0.5 eV there. Any that fail several tests are counted under only one. The method's own check against measurements was made without these tests. PET-MAD gives forces in two ways, as the gradient of its energy and by a quicker direct prediction, which needn't agree with it. The glass alone was quenched with the gradient. The stacks, and the glasses in the method's own check against measurements, were quenched with the direct forces. On average, the middles of the stacks' films are 92% as dense as the glass. The optical permittivity is from r²SCAN in VASP.", "check_against_measurements": {"summary": "This method failed its check, against internal photoemission from one group on 12 channels and photoemission from seven groups on silicon. Between channels, a change in the insulator's conduction edge over the channel's valence edge was 0.68 eV off (root mean square), where 0.5 was allowed and predicting no change gives 0.70. A change of insulator was 0.69 eV off for electrons, against 0.64, and 0.87 for holes, against 0.92. Without silica, both were about twice as far off as predicting no change. Against internal photoemission, the conduction edges of insulators other than silica lay 0.5 eV too low on silicon, on average, and 0.5 eV too high on germanium. Barriers for holes were 0.7 eV too high on average, and Al₂O₃'s and HfO₂'s on silicon 0.9 to 2.3 eV too high. Nine of the alloy channels weren't compared, SiGe among them. The channel's gap, which the barrier for electrons subtracts, is unchecked, as are the density, the permittivity and the bonds.", "properties": {}}, "caveats": ["The potential feels no long-range field, and it sets where the ions near the interface end up, and so the interface's dipole. Melting eight pairs again in r²SCAN moved their mean barriers by up to 0.7 eV, and the standard errors leave that out.", "A stack has a gap if r²SCAN gives it over 0.3 eV at its one k-point. The others are averaged in, and the mean is unsound if they are the majority.", "By our own rule, a cell is partly crystallised if its cations' strongest Bragg peak is over half a perfect crystal's. Glassy ones have 0.15 to 0.4 of it, and some lie between.", "The hybrid's gaps of these glasses can miss those of real films by about 2 eV either way. Silica's is 9.9 eV against a measured 8.9 (Afanas'ev and Stesmans, 2000)."], "percent_of_stacks_with_a_gap": 80.0, "channel_gap_ev": 1.117, "values": {"electron_barrier_ev": 0.809, "hole_barrier_ev": 2.254, "insulator_gap_ev": 4.179, "density_g_cm3": 4.264, "optical_permittivity": 3.365}, "standard_errors_of_sampling": {"electron_barrier_ev": 0.162, "hole_barrier_ev": 0.13, "insulator_gap_ev": 0.145, "density_g_cm3": 0.027, "optical_permittivity": 0.013}, "standard_deviation_between_stacks_ev": 0.376, "with_the_glass_edges_from": {"r2scan": {"electron_barrier_ev": 0.21, "hole_barrier_ev": 0.984}, "hse06": {"electron_barrier_ev": 0.418, "hole_barrier_ev": 1.692}, "dielectric_dependent_pbe0_at_rest": {"electron_barrier_ev": 0.852, "hole_barrier_ev": 2.368}}, "tests_of_the_structures": {"stacks": {"calculated": 10, "passed": 10}, "cells_of_the_glass": {"calculated": 6, "passed": 5, "partly_crystallised": 1}}, "definitions": "The barrier for holes is the channel's valence edge less the insulator's, and that for electrons is the insulator's conduction edge less the channel's. By our own rule, the glass's valence edge passes over one filled level for every 20 anions, which in oxides usually puts it 0.2 to 0.7 eV under the highest, and with nitrogen can put it further. Its conduction edge passes over up to as many empty levels that are spread over fewer than ten atoms.", "run_times": ["r²SCAN and HSE06 on the channel's crystal in our DFT code (8 atoms): 26 s on 16 vCPUs (Intel Xeon).", "melt and quench of the insulator on the channel with PET-MAD, 10 runs (214 atoms): 529 to 1,007 s each on 16 vCPUs (Intel Xeon).", "r²SCAN relaxation of the stack in our DFT code, 10 runs (214 atoms): 139 to 491 s each on 16 vCPUs (AMD EPYC, Intel Xeon).", "melt, quench and vibrations of the glass with PET-MAD, on its energy's gradient, 6 runs (100 atoms): 2,763 to 3,463 s each on 4 vCPUs (AMD EPYC).", "r²SCAN relaxation of the glass in our DFT code, 6 runs (100 atoms): 162 to 831 s each on 16 vCPUs (AMD EPYC, Intel Xeon).", "levels of the glass in our DFT code, once with HSE06 and twice with dielectric-dependent PBE0, 6 runs (100 atoms): 266 to 469 s each on 16 vCPUs (AMD EPYC, Intel Xeon)."]}